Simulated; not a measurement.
{"formula": "Mg2Pt4Si3", "space_group": "Cmce", "property": "orbital make-up of the electronic states", "method": {"name": "r²SCAN, with Löwdin's projections of the states", "program": "our DFT code", "known_error": "In our tests on 61 crystals, our DFT code and VASP agreed within 0.05 eV on a centre and 1 point on a share nine times in ten, but another choice of orbitals often changes a share by 10 to 60% of itself, and typically moves a centre by 0.1 eV, or by 0.3 for an early metal's d and 0.7 for a metal's p."}, "notes": ["Our DFT code projects the states on free atoms' orbitals, made orthogonal by Löwdin's method, and our own script averages over energy, so counts and shares are approximate.", "A shell's centre is the mean energy of the middle 80% of its filled states, over all its element's atoms, and its marks are the means around their 10% and 90% points. Its count includes its share of the bonds, so a formally empty shell has one too.", "Energies are from the Fermi level, and states are counted down to −12 eV, or −17 for Si 3p. A shell may have gaps between its marks, so its centre is a mean and needn't be a level. Weight in a distant band can pull a mark far out, and the centre too.", "Densities of states are of both spins, and are converged to about 5%, except beside narrow peaks and in dips. Those at the Fermi level are averaged over about 0.1 eV, so beside a steep edge they take in its tail.", "The rest of the states lies in shells that aren't named, such as most elements' outer s, or in no orbital, as between the atoms. Most metals' empty p shells aren't projected on, so their neighbours' counts and shares take in part of that weight.", "These states are calculated without spin–orbit coupling, which would split Pt 5d."], "structure": {"cell": {"a": 5.481, "b": 14.755, "c": 6.943}, "sites": [["Mg", "8f", 0, 0.0918, 0.3967], ["Pt", "8e", 0.25, 0.4325, 0.25], ["Pt", "8f", 0, 0.1781, 0.0351], ["Si", "4a", 0, 0, 0], ["Si", "8e", 0.25, 0.2645, 0.25]], "relaxed_in": "r²SCAN", "starting_structure": "a calculated one from the Alexandria database"}, "values": {"filled_shells": {"Pt 5d": {"electrons_per_atom": 9.1, "centre_eV": -4.46, "lower_mark_eV": -6.7, "upper_mark_eV": -2.4}, "Si 3p": {"electrons_per_atom": 3.0, "centre_eV": -4.89, "lower_mark_eV": -8.3, "upper_mark_eV": -0.9}}, "states_at_the_fermi_level_per_eV_per_atom": 0.32, "mean_states_per_eV_per_atom_in_ranges_from_the_fermi_level": {"−1.5 to 0 eV": 0.31, "−0.3 to 0 eV": 0.31, "0 to 0.3 eV": 0.3, "0 to 1.5 eV": 0.28}, "shares_at_the_fermi_level_percent": {"Si 3p": 37, "Pt 5d": 26, "the rest": 37}, "states_at_the_fermi_level_per_eV_per_atom_of_its_element": {"Pt 5d": 0.19, "Si 3p": 0.36}}, "ground_state": {"method": "r²SCAN", "program": "our DFT code", "energy_above_hull_meV_per_atom": 42, "magnetic_order": "none"}, "notes_on_the_results": {"notes": ["Within 1.5 eV of the Fermi level the density of states, per eV and atom and averaged over about 0.1 eV, is highest (0.37) at −0.80 eV. Within 1.5 eV of the Fermi level it is lowest (0.25) at +0.35 eV."]}, "run_times": {"this_property": ["Our DFT code, r²SCAN single point with density of states (18 atoms, 245 k-points, 1,690-point k-mesh for the density of states): 56 s on 16 vCPUs (AMD EPYC)."]}}